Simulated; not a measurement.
{"formula": "Pd14PtZn", "space_group": "P4/mmm", "property": "electric field gradients and quadrupole couplings", "method": {"name": "r²SCAN", "program": "our DFT code", "known_error": "These runs use our DFT code's usual PAW data, as the ground state did."}, "notes": ["The gradients are for atoms at rest. Vzz is the tensor's principal value of largest size. A coupling is the size of eQVzz/h, for the isotope's tabulated quadrupole moment Q (Stone, IAEA, INDC(NDS)-0833, 2021). A site's number counts its element's sites in the structure's order.", "Spin–orbit coupling is left out, which can move the gradients at and beside Pt. In our tests it moved some heavy elements' by next to nothing, and Bi's in Bi₂Se₃ by over half.", "We haven't compared a gradient at Pt with measurement, so the known error doesn't cover it.", "The gradients are those of the magnetic state, whose order, uneven filling of the orbitals or slight distortion can give a site a gradient or an asymmetry that the structure's symmetry forbids. Where it makes a site's atoms differ, the largest is given. An NQR line leaves out the hyperfine field of that order, which would split it.", "The remaining notes are on the crystal's structure and ground state.", "The magnetic orders were compared without spin–orbit coupling, which is strong on Pt, and can change which is lowest."], "caution": "Some of these results are doubtful; see the notes after them.", "structure": {"cell": {"a": 5.513, "c": 7.825}, "sites": [["Pd", "1a", 0, 0, 0], ["Pd", "1c", 0.5, 0.5, 0], ["Pd", "2e", 0, 0.5, 0.5], ["Pd", "2f", 0, 0.5, 0], ["Pd", "8r", 0.2515, 0.2515, 0.253], ["Pt", "1b", 0, 0, 0.5], ["Zn", "1d", 0.5, 0.5, 0.5]], "relaxed_in": "r²SCAN", "starting_structure": "a guess, made by putting other elements into another crystal's structure, and relaxing or resizing it with learned potentials"}, "values": {"sites": {"Pd1": {"Vzz_1e21_V_per_m2": -1.74, "asymmetry": 0.0, "isotope": "105Pd", "quadrupole_coupling_size_MHz": 27.8, "highest_NQR_line_MHz": 8.35}, "Pd2": {"Vzz_1e21_V_per_m2": -1.99, "asymmetry": 0.0, "isotope": "105Pd", "quadrupole_coupling_size_MHz": 31.8, "highest_NQR_line_MHz": 9.53}, "Pd3": {"Vzz_1e21_V_per_m2": 0.97, "asymmetry": 0.02, "isotope": "105Pd", "quadrupole_coupling_size_MHz": 15.5, "highest_NQR_line_MHz": 4.65}, "Pd4": {"Vzz_1e21_V_per_m2": 0.54, "asymmetry": 0.8, "isotope": "105Pd", "quadrupole_coupling_size_MHz": 8.63, "highest_NQR_line_MHz": 2.36}, "Pd5": {"Vzz_1e21_V_per_m2": -0.34, "asymmetry": 0.81, "isotope": "105Pd", "quadrupole_coupling_size_MHz": 5.5, "highest_NQR_line_MHz": 1.5}, "Pt": {"Vzz_1e21_V_per_m2": 2.05, "asymmetry": 0.0, "Vzz_axis": "along c"}, "Zn": {"Vzz_1e21_V_per_m2": -0.64, "asymmetry": 0.0, "isotope": "67Zn", "quadrupole_coupling_size_MHz": 1.89, "highest_NQR_line_MHz": 0.567}}}, "ground_state": {"method": "r²SCAN", "program": "our DFT code", "energy_above_hull_meV_per_atom": 3, "magnetic_order": "ferromagnetic"}, "notes_on_the_results": {"notes": ["By Löwdin's projections in our DFT code, Pt's d orbitals hold 8.97 electrons, and dxy + dx²−y² − (dxz + dyz)/2 − dz² is +0.02, with z along the axis of Vzz. These counts move charge from anions to cations, so they compare only between sites with like neighbours, and to about 0.03 electron. A positive imbalance makes Vzz more positive, but uneven p orbitals, which aren't counted, often outweigh it.", "The gradient at Pd1, Pd2, Pd3, Pd4, Pd5 and Pt is what is left of large parts that cancel. In our repeats of gradients over 0.3 × 10²¹ V/m² that passed our other checks, our DFT code's and VASP's sizes differed by over a quarter at 3 of 36 sites of Pd.", "At Pd1, Pd2, Pd3, Pd4, Pd5 and Zn, a coarser mesh of k-points may change the gradient by up to a quarter, or by 0.04 × 10²¹ V/m² where it is small.", "Where the asymmetry is near 1, Vzz's sign and axis say little.", "The remaining notes are on the crystal's structure and ground state.", "Learned potentials relaxed some other structures of this formula and put them higher, and DFT didn't calculate them, so one may still be lower.", "DFT often gives a metal weak moments that the real one lacks, so this one's may not be real."]}, "run_times": {"this_property": ["Our DFT code, r²SCAN single point with electric field gradients (16 atoms, 768 k-points, spin-polarised): 49 s on 16 vCPUs (Intel Xeon).", "Our DFT code, r²SCAN single point with electric field gradients on a coarser k-mesh as a check (16 atoms, 392 k-points, spin-polarised): 4.0 min on 4 vCPUs (Intel Xeon).", "Our DFT code, r²SCAN single point (16 atoms, 864 k-points, spin-polarised): 2.8 min on 16 vCPUs (Intel Xeon).", "Together these used 74 vCPU-minutes."]}}